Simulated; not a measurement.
{"material": "YIr₂ on ZnSe(110)", "family": "metallic compounds on III–V and II–VI semiconductors", "design": {"semiconductor": "ZnSe", "face": "(110)", "contact": "YIr2"}, "name": "YIr₂ on ZnSe(110)", "semiconductor": "ZnSe", "semiconductor_face": "(110)", "contact": "YIr2", "contact_structure": "relaxed from COD 2310885", "contact_space_group": "Fd-3m", "spin": "none, so any magnetic order is left out", "terminating_element": null, "segregated_element": null, "method": "Periodic cells of alternating semiconductor and contact, each with two interfaces and its own orientation of the contact, which takes the strain. The learned potential PET-MAD chose each cell's endings and arrangement. Our DFT code then relaxed all but the semiconductor's middle in r²SCAN (PAW, 480 eV). A barrier joins r²SCAN's Fermi level to the bulk's HSE06 band edges through the electrostatic potential in that middle, with spin–orbit coupling in the valence edge. It and the interface energy are means of the cell's two interfaces. The interface energy is against the bulk semiconductor and the strained contact, whose strain energy is the learned potential's, at the chemical potentials given, which are in the middle of any range that is left free, and against the pure element for any added atoms. That with no reservoir has each cell at the potentials that favour it least, of those that the two crystals allow. A relaxation has settled once its forces are under 0.12 eV/Å and the next step promises under 0.03 eV, or once they are under 0.35 eV/Å and two steps have gained under 0.03 eV.", "check_against_measurements": {"summary": "This method failed its comparison with measurements on such contacts. Against 47 published barriers of cleanly laid contacts on III–V crystals, nearly all pure metals and two on an antimony-covered face, it was 0.30 eV off (root mean square), and 0.19 eV too low on average. The difference between two contacts on one crystal was 0.22 eV off, which is worse than the 0.17 eV of predicting none, though the difference between two semiconductors under one metal did beat that. These compounds, the ordered alloys and interface energies are unchecked. So these values are this method's, and aren't known to be a real contact's.", "properties": {}}, "notes": ["every interface is clean and at 0 K; the search lets the outer 3 to 4 Å of each crystal mix, which for a reactive metal can take up most or all of the contact, as that may be only 11 Å thick", "the search is short and can miss the lowest arrangement, and the barriers have no image lowering or band bending", "the k-mesh is shifted to leave out the zone's centre, so states at a band's very edge aren't sampled; a negative barrier means that the Fermi level lies in the band, and its size is rough", "VASP supplied the band edges' small steps from the k-mesh to the true extrema, and the spin–orbit shift", "the comparison with measurements above has no II–VI crystal; in a separate one, electron barriers on ZnS, ZnTe and CdTe were nearly 0.4 eV too low"], "caution": "Some of these results are doubtful; see the notes after them.", "electron_barrier_eV": 0.75, "hole_barrier_eV": 1.54, "hse06_band_gap_eV": 2.29, "interface_energy_J_per_m2": 0.06, "interface_energy_with_no_reservoir_J_per_m2": 1.12, "values_are": "means over the cells", "cells_without_a_result": 0, "barrier_standard_error_eV": 0.18, "barrier_standard_error_is": "from these cells' scatter", "chemical_potentials_against_the_elements_eV": {"Zn": -0.85, "Se": -0.85, "Y": -1.33, "Ir": -0.66}, "cells": [{"contact_face": "(100)", "contact_strains_percent": [6.3, 0.2], "area_angstrom2": 90.8, "formula": "Ir40Se51Y25Zn46", "electron_barrier_eV": 0.53, "hole_barrier_eV": 1.77, "interface_energy_J_per_m2": 0.15, "depth_of_the_deepest_atom_whose_bonding_differs_from_the_bulks_angstrom": 3.9, "k_mesh": [6, 2, 1], "largest_force_eV_per_angstrom": 0.086, "relaxation_settled": true, "thickest_mixed_layer_angstrom": 2.7, "contact_atoms": 65, "contact_atoms_over_3.6_angstrom_from_the_semiconductors": 36, "structure_from_the_learned_potential": {"lattice_angstrom": [[0.0, 5.667, 0.0], [-16.029, 0.0, 0.0], [2.737, -0.032, 38.382]], "species": ["Ir", "Ir", "Ir", "Ir", "Ir", "Ir", "Y", "Y", "Y", "Zn", "Ir", "Ir", "Ir", "Ir", "Ir", "Y", "Y", "Y", "Se", "Se", "Se", "Zn", "Y", "Se", "Se", "Se", "Se", "Zn", "Zn", "Zn", "Zn", "Zn", "Zn", "Se", "Zn", "Se", "Se", "Se", "Se", "Se", "Se", "Se", "Zn", "Zn", "Zn", "Zn", "Se", "Se", "Se", "Se", "Zn", "Zn", "Zn", "Zn", "Se", "Se", "Se", "Se", "Zn", "Zn", "Zn", "Zn", "Se", "Se", "Se", "Se", "Zn", "Zn", "Zn", "Zn", "Se", "Se", "Se", "Se", "Zn", "Zn", "Zn", "Zn", "Se", "Se", "Se", "Se", "Zn", "Zn", "Zn", "Zn", "Se", "Se", "Se", "Se", "Zn", "Zn", "Zn", "Zn", "Se", "Se", "Se", "Se", "Zn", "Zn", "Zn", "Zn", "Zn", "Zn", "Zn", "Se", "Zn", "Se", "Se", "Se", "Se", "Se", "Se", "Se", "Y", "Y", "Y", "Ir", "Zn", "Ir", "Ir", "Ir", "Ir", "Y", "Y", "Y", "Ir", "Ir", "Ir", "Ir", "Ir", "Ir", "Y", "Y", "Y", "Ir", "Ir", "Ir", "Ir", "Ir", "Ir", "Y", "Y", "Y", "Ir", "Ir", "Ir", "Ir", "Ir", "Ir", "Y", "Y", "Y", "Ir", "Ir", "Ir", "Ir", "Ir", "Ir", "Y", "Y", "Y"], "cartesian_positions_angstrom": [[-4.556, 1.916, -15.593], [-7.222, 1.966, -15.484], [-9.874, 1.933, -15.297], [-1.879, 1.9, -15.429], [-15.27, 1.734, -15.393], [-12.569, 1.746, -15.328], [-0.704, 4.692, -14.758], [-11.105, 4.655, -14.669], [-5.916, 4.788, -14.711], [-13.995, 3.226, -13.792], [-3.313, 0.42, -13.823], [-3.29, 3.364, -13.818], [-13.968, 5.815, -13.697], [-8.406, 3.571, -13.632], [-8.425, 0.463, -13.584], [-5.739, 1.963, -12.816], [-11.361, 1.708, -12.675], [-0.848, 1.8, -12.711], [-12.198, 4.572, -12.085], [-15.861, 4.682, -12.117], [-4.602, 4.703, -12.049], [-8.589, 2.168, -11.669], [-7.812, 5.049, -11.012], [-14.026, 1.618, -10.158], [-1.981, 1.517, -10.056], [-6.087, 1.51, -10.018], [-10.039, 1.28, -9.963], [-12.264, 5.67, -9.843], [-3.972, 5.809, -9.874], [-15.958, 5.801, -9.847], [-14.022, 2.797, -8.024], [-1.992, 2.862, -7.991], [-9.951, 2.816, -7.993], [-8.028, 4.298, -8.128], [-6.074, 2.878, -7.94], [-4.023, 4.252, -8.02], [-12.007, 4.203, -7.981], [-16.004, 4.253, -8.005], [-14.025, 1.417, -6.011], [-10.018, 1.417, -6.011], [-6.011, 1.417, -6.011], [-2.004, 1.417, -6.011], [-12.022, 0.0, -6.011], [-8.014, 0.0, -6.011], [-4.007, 0.0, -6.011], [0.0, 0.0, -6.011], [-12.022, 4.25, -4.007], [-8.014, 4.25, -4.007], [-4.007, 4.25, -4.007], [0.0, 4.25, -4.007], [-10.018, 2.834, -4.007], [-6.011, 2.834, -4.007], [-2.004, 2.834, -4.007], [-14.025, 2.834, -4.007], [-10.018, 1.417, -2.004], [-6.011, 1.417, -2.004], [-2.004, 1.417, -2.004], [-14.025, 1.417, -2.004], [-8.014, 0.0, -2.004], [-4.007, 0.0, -2.004], [0.0, 0.0, -2.004], [-12.022, 0.0, -2.004], [-8.014, 4.25, 0.0], [-4.007, 4.25, 0.0], [0.0, 4.25, 0.0], [-12.022, 4.25, 0.0], [-6.011, 2.834, 0.0], [-2.004, 2.834, 0.0], [-14.025, 2.834, 0.0], [-10.018, 2.834, 0.0], [-6.011, 1.417, 2.004], [-2.004, 1.417, 2.004], [-14.025, 1.417, 2.004], [-10.018, 1.417, 2.004], [-4.007, 0.0, 2.004], [0.0, 0.0, 2.004], [-12.022, 0.0, 2.004], [-8.014, 0.0, 2.004], [-4.007, 4.25, 4.007], [0.0, 4.25, 4.007], [-12.022, 4.25, 4.007], [-8.014, 4.25, 4.007], [-2.004, 2.834, 4.007], [-14.025, 2.834, 4.007], [-10.018, 2.834, 4.007], [-6.011, 2.834, 4.007], [-2.004, 1.417, 6.011], [-14.025, 1.417, 6.011], [-10.018, 1.417, 6.011], [-6.011, 1.417, 6.011], [0.0, 0.0, 6.011], [-12.022, 0.0, 6.011], [-8.014, 0.0, 6.011], [-4.007, 0.0, 6.011], [-0.018, 4.191, 7.969], [-8.035, 4.223, 7.994], [-12.05, 4.248, 8.011], [-3.952, 4.241, 8.034], [-5.976, 2.885, 7.964], [-10.052, 2.832, 8.008], [-14.037, 2.81, 8.015], [-2.001, 2.738, 8.091], [-15.958, 5.729, 9.776], [-8.072, 5.76, 9.846], [-12.112, 5.776, 9.872], [-5.981, 1.422, 9.932], [-3.934, 5.677, 10.0], [-10.07, 1.487, 10.078], [-14.065, 1.561, 10.106], [-1.928, 1.433, 10.216], [-7.624, 4.681, 12.058], [-15.608, 4.577, 12.128], [-4.204, 4.338, 12.124], [-12.046, 4.66, 12.182], [-16.031, 1.781, 12.566], [-6.207, 1.972, 12.698], [-11.076, 1.878, 12.794], [-13.731, 3.302, 13.756], [-2.999, 3.074, 13.743], [-13.71, 0.388, 13.79], [-8.536, 0.427, 13.902], [-8.59, 3.317, 13.891], [-3.261, 0.194, 13.919], [-5.893, 4.746, 14.664], [-0.466, 4.671, 14.754], [-11.11, 4.7, 14.828], [-15.19, 1.858, 15.395], [-9.872, 1.848, 15.612], [-4.521, 1.832, 15.489], [-1.774, 1.754, 15.419], [-12.453, 1.865, 15.531], [-7.16, 1.913, 15.548], [-13.824, 4.684, 16.486], [-8.488, 4.709, 16.604], [-3.18, 4.61, 16.485], [-11.182, 0.475, 17.503], [-5.866, 0.49, 17.382], [-0.459, 0.489, 17.373], [-11.177, 3.256, 17.504], [-5.828, 3.309, 17.364], [-0.467, 3.229, 17.371], [-13.837, 1.849, 18.241], [-8.494, 1.878, 18.339], [-3.158, 1.832, 18.224], [-9.818, 4.704, 19.318], [-4.483, 4.716, 19.16], [-15.168, 4.674, 19.192], [-12.518, 4.687, 19.265], [-7.17, 4.725, 19.254], [-1.836, 4.708, 19.147], [-11.162, 1.848, 20.233], [-5.824, 1.912, 20.159], [-0.476, 1.869, 20.116], [-8.484, 3.235, 21.135], [-3.179, 3.303, 21.004], [-13.836, 3.206, 21.034], [-8.446, 0.506, 21.137], [-3.179, 0.487, 21.009], [-13.858, 0.491, 21.021], [-11.164, 4.652, 21.944], [-5.795, 4.756, 21.823], [-0.541, 4.708, 21.826]]}, "structure_relaxed_in_r2scan": {"lattice_angstrom": [[0.0, 5.667, 0.0], [-16.029, 0.0, 0.0], [2.805, -0.045, 38.401]], "species": ["Ir", "Ir", "Ir", "Ir", "Ir", "Ir", "Y", "Y", "Y", "Zn", "Ir", "Ir", "Ir", "Ir", "Ir", "Y", "Y", "Y", "Se", "Se", "Se", "Zn", "Y", "Se", "Se", "Se", "Se", "Zn", "Zn", "Zn", "Zn", "Zn", "Zn", "Se", "Zn", "Se", "Se", "Se", "Se", "Se", "Se", "Se", "Zn", "Zn", "Zn", "Zn", "Se", "Se", "Se", "Se", "Zn", "Zn", "Zn", "Zn", "Se", "Se", "Se", "Se", "Zn", "Zn", "Zn", "Zn", "Se", "Se", "Se", "Se", "Zn", "Zn", "Zn", "Zn", "Se", "Se", "Se", "Se", "Zn", "Zn", "Zn", "Zn", "Se", "Se", "Se", "Se", "Zn", "Zn", "Zn", "Zn", "Se", "Se", "Se", "Se", "Zn", "Zn", "Zn", "Zn", "Se", "Se", "Se", "Se", "Zn", "Zn", "Zn", "Zn", "Zn", "Zn", "Zn", "Se", "Zn", "Se", "Se", "Se", "Se", "Se", "Se", "Se", "Y", "Y", "Y", "Ir", "Zn", "Ir", "Ir", "Ir", "Ir", "Y", "Y", "Y", "Ir", "Ir", "Ir", "Ir", "Ir", "Ir", "Y", "Y", "Y", "Ir", "Ir", "Ir", "Ir", "Ir", "Ir", "Y", "Y", "Y", "Ir", "Ir", "Ir", "Ir", "Ir", "Ir", "Y", "Y", "Y", "Ir", "Ir", "Ir", "Ir", "Ir", "Ir", "Y", "Y", "Y"], "cartesian_positions_angstrom": [[-4.528, 1.891, -15.642], [-7.247, 1.993, -15.518], [-9.875, 2.0, -15.327], [-1.89, 1.913, -15.49], [-15.274, 1.759, -15.386], [-12.575, 1.77, -15.331], [-0.732, 4.713, -14.741], [-11.119, 4.685, -14.653], [-5.934, 4.834, -14.662], [-13.998, 3.259, -13.747], [-3.321, 0.441, -13.828], [-3.304, 3.373, -13.838], [-13.97, 5.856, -13.777], [-8.434, 3.532, -13.666], [-8.448, 0.483, -13.586], [-5.705, 2.008, -12.822], [-11.251, 1.756, -12.696], [-0.98, 1.84, -12.705], [-12.215, 4.588, -12.07], [-15.85, 4.693, -12.116], [-4.551, 4.705, -12.056], [-8.478, 2.216, -11.649], [-7.887, 5.081, -11.044], [-14.016, 1.609, -10.136], [-1.964, 1.475, -10.007], [-6.066, 1.489, -10.015], [-10.027, 1.3, -9.97], [-12.239, 5.684, -9.845], [-3.977, 5.796, -9.87], [-15.925, 5.787, -9.853], [-14.014, 2.794, -8.037], [-1.989, 2.866, -7.998], [-9.946, 2.833, -8.007], [-8.03, 4.313, -8.113], [-6.093, 2.876, -7.973], [-4.023, 4.239, -8.0], [-12.006, 4.209, -7.971], [-16.001, 4.25, -7.993], [-14.025, 1.417, -6.011], [-10.018, 1.417, -6.011], [-6.011, 1.417, -6.011], [-2.004, 1.417, -6.011], [-12.022, 0.0, -6.011], [-8.014, 0.0, -6.011], [-4.007, 0.0, -6.011], [0.0, 0.0, -6.011], [-12.022, 4.25, -4.007], [-8.014, 4.25, -4.007], [-4.007, 4.25, -4.007], [0.0, 4.25, -4.007], [-10.018, 2.834, -4.007], [-6.011, 2.834, -4.007], [-2.004, 2.834, -4.007], [-14.025, 2.834, -4.007], [-10.018, 1.417, -2.004], [-6.011, 1.417, -2.004], [-2.004, 1.417, -2.004], [-14.025, 1.417, -2.004], [-8.014, 0.0, -2.004], [-4.007, 0.0, -2.004], [0.0, 0.0, -2.004], [-12.022, 0.0, -2.004], [-8.014, 4.25, 0.0], [-4.007, 4.25, 0.0], [0.0, 4.25, 0.0], [-12.022, 4.25, 0.0], [-6.011, 2.834, 0.0], [-2.004, 2.834, 0.0], [-14.025, 2.834, 0.0], [-10.018, 2.834, 0.0], [-6.011, 1.417, 2.004], [-2.004, 1.417, 2.004], [-14.025, 1.417, 2.004], [-10.018, 1.417, 2.004], [-4.007, 0.0, 2.004], [0.0, 0.0, 2.004], [-12.022, 0.0, 2.004], [-8.014, 0.0, 2.004], [-4.007, 4.25, 4.007], [0.0, 4.25, 4.007], [-12.022, 4.25, 4.007], [-8.014, 4.25, 4.007], [-2.004, 2.834, 4.007], [-14.025, 2.834, 4.007], [-10.018, 2.834, 4.007], [-6.011, 2.834, 4.007], [-2.004, 1.417, 6.011], [-14.025, 1.417, 6.011], [-10.018, 1.417, 6.011], [-6.011, 1.417, 6.011], [0.0, 0.0, 6.011], [-12.022, 0.0, 6.011], [-8.014, 0.0, 6.011], [-4.007, 0.0, 6.011], [-0.036, 4.178, 7.946], [-8.045, 4.235, 7.99], [-12.065, 4.241, 7.999], [-3.97, 4.244, 8.03], [-5.996, 2.891, 7.988], [-10.066, 2.836, 8.02], [-14.053, 2.802, 8.034], [-2.02, 2.724, 8.117], [-16.017, 5.678, 9.786], [-8.083, 5.782, 9.859], [-12.111, 5.732, 9.9], [-6.012, 1.452, 9.96], [-3.97, 5.708, 9.994], [-10.094, 1.482, 10.046], [-14.083, 1.495, 10.068], [-1.948, 1.431, 10.207], [-7.758, 4.649, 12.064], [-15.724, 4.509, 12.068], [-4.282, 4.432, 12.147], [-11.989, 4.654, 12.182], [-15.834, 1.735, 12.557], [-6.036, 1.89, 12.787], [-11.056, 1.878, 12.81], [-13.693, 3.359, 13.827], [-3.024, 3.141, 13.818], [-13.587, 0.379, 13.854], [-8.425, 0.425, 13.907], [-8.484, 3.245, 13.894], [-3.251, 0.205, 13.967], [-5.84, 4.732, 14.722], [-0.366, 4.644, 14.768], [-10.999, 4.701, 14.848], [-15.117, 1.833, 15.436], [-9.797, 1.831, 15.644], [-4.421, 1.817, 15.608], [-1.731, 1.748, 15.45], [-12.38, 1.926, 15.566], [-7.131, 1.887, 15.624], [-13.726, 4.714, 16.519], [-8.445, 4.709, 16.639], [-3.085, 4.581, 16.536], [-11.109, 0.512, 17.542], [-5.791, 0.422, 17.379], [-0.389, 0.496, 17.39], [-11.102, 3.253, 17.544], [-5.787, 3.362, 17.352], [-0.396, 3.211, 17.4], [-13.778, 1.877, 18.243], [-8.441, 1.891, 18.364], [-3.083, 1.798, 18.311], [-9.759, 4.694, 19.36], [-4.432, 4.667, 19.205], [-15.104, 4.766, 19.199], [-12.445, 4.646, 19.275], [-7.093, 4.802, 19.32], [-1.765, 4.668, 19.178], [-11.112, 1.81, 20.261], [-5.753, 1.938, 20.163], [-0.387, 1.886, 20.131], [-8.426, 3.225, 21.122], [-3.109, 3.362, 21.096], [-13.772, 3.211, 21.016], [-8.403, 0.53, 21.151], [-3.108, 0.428, 21.064], [-13.795, 0.511, 21.024], [-11.125, 4.605, 21.969], [-5.732, 4.788, 21.866], [-0.467, 4.712, 21.844]]}}, {"contact_face": "(110)", "contact_strains_percent": [6.3, 6.3], "area_angstrom2": 45.4, "formula": "Ir22Se28Y14Zn24", "electron_barrier_eV": 1.1, "hole_barrier_eV": 1.19, "interface_energy_J_per_m2": -0.37, "k_mesh": [6, 4, 1], "largest_force_eV_per_angstrom": 0.089, "relaxation_settled": true, "thickest_mixed_layer_angstrom": 1.3, "contact_atoms": 36, "contact_atoms_over_3.6_angstrom_from_the_semiconductors": 22, "structure_from_the_learned_potential": {"lattice_angstrom": [[0.0, 5.667, 0.0], [-8.015, 0.0, 0.0], [3.968, -1.88, 42.101]], "species": ["Y", "Y", "Ir", "Ir", "Ir", "Ir", "Ir", "Ir", "Y", "Y", "Se", "Zn", "Se", "Y", "Se", "Se", "Zn", "Se", "Zn", "Zn", "Zn", "Se", "Se", "Se", "Se", "Zn", "Zn", "Se", "Se", "Zn", "Zn", "Se", "Se", "Zn", "Zn", "Se", "Se", "Zn", "Zn", "Se", "Se", "Zn", "Zn", "Se", "Se", "Zn", "Zn", "Se", "Se", "Zn", "Zn", "Se", "Se", "Zn", "Zn", "Zn", "Se", "Zn", "Se", "Se", "Se", "Y", "Zn", "Se", "Y", "Y", "Ir", "Ir", "Ir", "Ir", "Ir", "Ir", "Y", "Y", "Ir", "Ir", "Ir", "Y", "Y", "Ir", "Ir", "Ir", "Ir", "Y", "Y", "Ir", "Ir", "Ir"], "cartesian_positions_angstrom": [[-5.475, 1.308, -17.43], [-3.5, 4.14, -17.373], [-0.478, 2.694, -17.234], [-0.481, 5.591, -17.176], [-2.597, 1.442, -16.125], [-6.57, 4.053, -15.967], [-4.567, 5.572, -15.09], [-4.626, 2.647, -14.981], [-7.253, 1.227, -14.681], [-1.768, 4.431, -14.545], [-1.774, 1.73, -13.741], [-5.862, 4.147, -13.342], [-7.886, 4.868, -12.427], [-4.094, 1.702, -12.252], [-3.766, 4.526, -11.98], [-5.964, 1.446, -10.068], [-0.03, 5.76, -10.131], [-2.06, 1.49, -10.059], [-3.965, 5.651, -9.7], [-6.057, 2.816, -8.033], [-1.955, 2.82, -8.025], [-8.012, 4.301, -8.105], [-4.01, 4.147, -7.892], [-6.011, 1.417, -6.011], [-2.004, 1.417, -6.011], [-4.007, 0.0, -6.011], [0.0, 0.0, -6.011], [-4.007, 4.25, -4.007], [0.0, 4.25, -4.007], [-2.004, 2.834, -4.007], [-6.011, 2.834, -4.007], [-2.004, 1.417, -2.004], [-6.011, 1.417, -2.004], [0.0, 0.0, -2.004], [-4.007, 0.0, -2.004], [0.0, 4.25, 0.0], [-4.007, 4.25, 0.0], [-6.011, 2.834, 0.0], [-2.004, 2.834, 0.0], [-6.011, 1.417, 2.004], [-2.004, 1.417, 2.004], [-4.007, 0.0, 2.004], [0.0, 0.0, 2.004], [-4.007, 4.25, 4.007], [0.0, 4.25, 4.007], [-2.004, 2.834, 4.007], [-6.011, 2.834, 4.007], [-2.004, 1.417, 6.011], [-6.011, 1.417, 6.011], [0.0, 0.0, 6.011], [-4.007, 0.0, 6.011], [-4.011, 4.156, 7.919], [0.002, 4.304, 8.08], [-1.947, 2.822, 8.021], [-6.065, 2.816, 8.034], [-3.963, 5.704, 9.704], [-2.037, 1.502, 10.062], [-0.04, 5.689, 10.15], [-5.994, 1.436, 10.075], [-3.774, 4.716, 12.052], [-7.92, 4.308, 12.221], [-4.122, 1.955, 12.204], [-5.988, 5.11, 13.297], [-1.78, 1.875, 13.675], [-1.723, 4.838, 14.466], [-7.268, 2.318, 14.63], [-4.676, 0.908, 14.921], [-4.6, 3.669, 14.995], [-6.624, 5.153, 15.888], [-2.637, 2.105, 16.043], [-0.511, 3.617, 17.114], [-0.518, 0.863, 17.165], [-3.524, 5.072, 17.287], [-5.495, 2.243, 17.358], [-2.515, 2.445, 18.522], [-6.568, 4.929, 18.437], [-4.539, 3.679, 19.774], [-7.632, 2.297, 19.766], [-1.432, 5.111, 19.744], [-4.535, 0.805, 19.755], [-6.587, 5.299, 20.97], [-2.579, 2.037, 21.055], [-0.532, 0.864, 22.27], [-3.628, 5.039, 22.261], [-5.436, 2.224, 22.282], [-0.535, 3.664, 22.249], [-2.56, 2.415, 23.591], [-6.517, 4.882, 23.501]]}, "structure_relaxed_in_r2scan": {"lattice_angstrom": [[0.0, 5.667, 0.0], [-8.015, 0.0, 0.0], [3.982, -1.762, 42.131]], "species": ["Y", "Y", "Ir", "Ir", "Ir", "Ir", "Ir", "Ir", "Y", "Y", "Se", "Zn", "Se", "Y", "Se", "Se", "Zn", "Se", "Zn", "Zn", "Zn", "Se", "Se", "Se", "Se", "Zn", "Zn", "Se", "Se", "Zn", "Zn", "Se", "Se", "Zn", "Zn", "Se", "Se", "Zn", "Zn", "Se", "Se", "Zn", "Zn", "Se", "Se", "Zn", "Zn", "Se", "Se", "Zn", "Zn", "Se", "Se", "Zn", "Zn", "Zn", "Se", "Zn", "Se", "Se", "Se", "Y", "Zn", "Se", "Y", "Y", "Ir", "Ir", "Ir", "Ir", "Ir", "Ir", "Y", "Y", "Ir", "Ir", "Ir", "Y", "Y", "Ir", "Ir", "Ir", "Ir", "Y", "Y", "Ir", "Ir", "Ir"], "cartesian_positions_angstrom": [[-5.438, 1.213, -17.464], [-3.44, 4.056, -17.356], [-0.484, 2.635, -17.298], [-0.5, 5.495, -17.28], [-2.514, 1.346, -16.073], [-6.589, 3.983, -16.05], [-4.593, 5.514, -15.172], [-4.625, 2.562, -15.014], [-7.334, 1.188, -14.827], [-1.952, 4.472, -14.379], [-1.76, 1.749, -13.654], [-5.841, 4.147, -13.434], [-7.855, 4.872, -12.463], [-4.131, 1.691, -12.309], [-3.819, 4.519, -11.951], [-5.948, 1.46, -10.049], [-0.011, 5.787, -10.153], [-2.06, 1.489, -10.067], [-3.965, 5.669, -9.679], [-6.064, 2.832, -8.029], [-1.942, 2.815, -8.036], [-8.014, 4.312, -8.114], [-4.002, 4.147, -7.889], [-6.011, 1.417, -6.011], [-2.004, 1.417, -6.011], [-4.007, 0.0, -6.011], [0.0, 0.0, -6.011], [-4.007, 4.25, -4.007], [0.0, 4.25, -4.007], [-2.004, 2.834, -4.007], [-6.011, 2.834, -4.007], [-2.004, 1.417, -2.004], [-6.011, 1.417, -2.004], [0.0, 0.0, -2.004], [-4.007, 0.0, -2.004], [0.0, 4.25, 0.0], [-4.007, 4.25, 0.0], [-6.011, 2.834, 0.0], [-2.004, 2.834, 0.0], [-6.011, 1.417, 2.004], [-2.004, 1.417, 2.004], [-4.007, 0.0, 2.004], [0.0, 0.0, 2.004], [-4.007, 4.25, 4.007], [0.0, 4.25, 4.007], [-2.004, 2.834, 4.007], [-6.011, 2.834, 4.007], [-2.004, 1.417, 6.011], [-6.011, 1.417, 6.011], [0.0, 0.0, 6.011], [-4.007, 0.0, 6.011], [-4.007, 4.144, 7.905], [0.001, 4.298, 8.085], [-1.942, 2.811, 8.035], [-6.07, 2.815, 8.045], [-3.964, 5.693, 9.68], [-2.038, 1.481, 10.063], [-0.023, 5.696, 10.162], [-5.975, 1.431, 10.067], [-3.813, 4.664, 11.999], [-7.88, 4.335, 12.255], [-4.127, 1.907, 12.267], [-5.939, 5.067, 13.37], [-1.736, 1.846, 13.584], [-1.846, 4.8, 14.357], [-7.315, 2.317, 14.767], [-4.647, 0.93, 14.956], [-4.601, 3.713, 15.077], [-6.641, 5.186, 15.96], [-2.556, 2.166, 15.988], [-0.518, 3.663, 17.204], [-0.515, 0.886, 17.215], [-3.454, 5.112, 17.285], [-5.433, 2.299, 17.37], [-2.556, 2.44, 18.514], [-6.562, 4.997, 18.476], [-4.519, 3.756, 19.78], [-7.622, 2.312, 19.737], [-1.44, 5.135, 19.776], [-4.53, 0.793, 19.79], [-6.619, 5.31, 21.0], [-2.617, 2.097, 21.047], [-0.523, 0.945, 22.257], [-3.629, 5.088, 22.312], [-5.45, 2.266, 22.282], [-0.505, 3.652, 22.268], [-2.538, 2.409, 23.57], [-6.56, 4.958, 23.535]]}}, {"contact_face": "(100)", "contact_strains_percent": [6.3, 0.2], "area_angstrom2": 90.8, "formula": "Ir41Se52Y25Zn47", "electron_barrier_eV": 0.62, "hole_barrier_eV": 1.67, "interface_energy_J_per_m2": 0.41, "rough_electron_barriers_at_the_semiconductors_upper_and_lower_faces_from_the_field_in_its_middle_eV": [0.5, 0.74], "k_mesh": [4, 2, 1], "largest_force_eV_per_angstrom": 0.094, "relaxation_settled": true, "thickest_mixed_layer_angstrom": 1.7, "contact_atoms": 66, "contact_atoms_over_3.6_angstrom_from_the_semiconductors": 38, "structure_from_the_learned_potential": {"lattice_angstrom": [[-8.015, 0.0, 0.0], [-4.007, -11.334, 0.0], [1.899, 5.451, 39.104]], "species": ["Ir", "Ir", "Ir", "Ir", "Ir", "Ir", "Y", "Y", "Y", "Ir", "Ir", "Ir", "Ir", "Ir", "Ir", "Y", "Y", "Se", "Y", "Se", "Se", "Zn", "Se", "Y", "Se", "Se", "Zn", "Se", "Zn", "Zn", "Zn", "Se", "Zn", "Zn", "Zn", "Zn", "Se", "Se", "Se", "Se", "Se", "Se", "Se", "Se", "Zn", "Zn", "Zn", "Zn", "Se", "Se", "Se", "Se", "Zn", "Zn", "Zn", "Zn", "Se", "Se", "Se", "Se", "Zn", "Zn", "Zn", "Zn", "Se", "Se", "Se", "Se", "Zn", "Zn", "Zn", "Zn", "Se", "Se", "Se", "Se", "Zn", "Zn", "Zn", "Zn", "Se", "Se", "Se", "Se", "Zn", "Zn", "Zn", "Zn", "Se", "Se", "Se", "Se", "Zn", "Zn", "Zn", "Zn", "Se", "Se", "Se", "Se", "Zn", "Zn", "Zn", "Zn", "Zn", "Se", "Zn", "Zn", "Zn", "Se", "Se", "Se", "Se", "Zn", "Se", "Se", "Se", "Y", "Y", "Y", "Ir", "Ir", "Zn", "Ir", "Ir", "Ir", "Y", "Y", "Y", "Ir", "Ir", "Ir", "Ir", "Ir", "Ir", "Y", "Y", "Y", "Ir", "Ir", "Ir", "Ir", "Ir", "Ir", "Y", "Y", "Y", "Ir", "Ir", "Ir", "Ir", "Ir", "Ir", "Y", "Y", "Y", "Ir", "Ir", "Ir", "Ir", "Ir", "Ir", "Y", "Y", "Y"], "cartesian_positions_angstrom": [[-0.683, -0.62, -16.005], [-4.759, -4.465, -15.958], [-8.835, -8.105, -15.94], [-2.64, -2.61, -15.845], [-10.587, -10.086, -15.875], [-6.683, -6.234, -15.814], [-3.773, 0.109, -15.275], [-3.791, -7.342, -15.123], [-7.959, -3.349, -14.938], [-6.708, -8.35, -14.355], [-4.594, -9.967, -14.264], [-4.835, -2.552, -14.26], [-2.71, -4.617, -14.177], [-6.657, -0.685, -14.197], [-8.637, -6.235, -14.019], [-9.476, -9.062, -13.108], [-5.686, -5.113, -13.083], [-6.808, -10.497, -12.864], [-2.592, -2.338, -12.53], [-3.255, -6.489, -12.367], [-7.912, -1.596, -12.144], [-5.374, -1.512, -11.992], [-7.553, -7.015, -11.843], [-5.012, -8.668, -11.741], [-10.32, -9.733, -10.329], [-5.886, -4.142, -10.194], [-4.141, -0.389, -10.223], [-1.92, -4.02, -10.086], [-8.064, -0.111, -10.011], [-7.959, -5.486, -9.938], [-3.855, -5.434, -9.86], [-6.159, -10.17, -9.686], [-10.044, -8.552, -8.103], [-5.95, -2.872, -8.014], [-1.987, -2.794, -7.971], [-6.058, -8.473, -7.948], [-4.017, -7.079, -8.079], [-8.059, -7.058, -8.046], [-7.944, -1.459, -8.004], [-4.016, -1.434, -7.962], [-10.018, -9.918, -6.011], [-6.011, -9.918, -6.011], [-6.011, -4.25, -6.011], [-2.004, -4.25, -6.011], [-8.014, -5.667, -6.011], [-4.007, -5.667, -6.011], [-4.007, 0.0, -6.011], [0.0, 0.0, -6.011], [-8.014, -7.084, -4.007], [-4.007, -7.084, -4.007], [-4.007, -1.417, -4.007], [-8.014, -1.417, -4.007], [-6.011, -2.834, -4.007], [-2.004, -2.834, -4.007], [-6.011, -8.501, -4.007], [-10.018, -8.501, -4.007], [-6.011, -4.25, -2.004], [-2.004, -4.25, -2.004], [-6.011, -9.918, -2.004], [-10.018, -9.918, -2.004], [-4.007, 0.0, -2.004], [0.0, 0.0, -2.004], [-4.007, -5.667, -2.004], [-8.014, -5.667, -2.004], [-4.007, -1.417, 0.0], [-8.014, -1.417, 0.0], [-4.007, -7.084, 0.0], [-8.014, -7.084, 0.0], [-6.011, -8.501, 0.0], [-10.018, -8.501, 0.0], [-2.004, -2.834, 0.0], [-6.011, -2.834, 0.0], [-6.011, -9.918, 2.004], [-10.018, -9.918, 2.004], [-2.004, -4.25, 2.004], [-6.011, -4.25, 2.004], [-4.007, -5.667, 2.004], [-8.014, -5.667, 2.004], [0.0, 0.0, 2.004], [-4.007, 0.0, 2.004], [-4.007, -7.084, 4.007], [-8.014, -7.084, 4.007], [-8.014, -1.417, 4.007], [-4.007, -1.417, 4.007], [-2.004, -2.834, 4.007], [-6.011, -2.834, 4.007], [-10.018, -8.501, 4.007], [-6.011, -8.501, 4.007], [-2.004, -4.25, 6.011], [-6.011, -4.25, 6.011], [-10.018, -9.918, 6.011], [-6.011, -9.918, 6.011], [0.0, 0.0, 6.011], [-4.007, 0.0, 6.011], [-8.014, -5.667, 6.011], [-4.007, -5.667, 6.011], [-4.027, -7.069, 7.984], [-3.962, -1.457, 8.028], [-8.036, -1.454, 8.032], [-8.031, -7.062, 8.041], [-10.044, -8.442, 7.946], [-6.037, -8.466, 7.974], [-5.986, -2.82, 7.98], [-1.984, -2.919, 8.073], [-0.186, 0.124, 9.855], [-10.077, -9.99, 9.839], [-3.93, -5.642, 9.95], [-4.02, -0.009, 9.964], [-7.898, -5.609, 9.983], [-5.913, -4.172, 10.009], [-6.143, -9.8, 10.043], [-1.909, -4.233, 10.255], [-3.829, -7.214, 11.823], [-10.018, -9.089, 12.028], [-4.489, -0.874, 12.268], [-7.406, -6.742, 12.281], [-0.648, -0.772, 12.295], [-6.592, -2.777, 12.424], [-5.904, -9.408, 12.959], [-9.792, -5.44, 12.995], [-8.778, -10.313, 13.926], [-2.739, -0.957, 13.999], [-4.779, -6.399, 14.027], [-6.889, -4.895, 14.06], [-8.934, -2.79, 14.089], [-10.691, -8.66, 14.369], [-7.644, -0.046, 14.891], [-3.953, -3.538, 14.978], [-7.919, -7.567, 15.034], [-6.772, -2.838, 15.703], [-6.766, -10.324, 15.753], [-4.878, -8.414, 15.732], [-2.826, -6.516, 15.77], [-8.958, -4.624, 15.816], [-4.755, -0.862, 15.827], [-5.843, -5.633, 16.757], [-1.799, -1.789, 16.763], [-9.798, -9.494, 16.851], [-8.885, -6.554, 17.663], [-4.886, -2.784, 17.651], [-4.844, -10.306, 17.6], [-6.868, -8.474, 17.662], [-2.855, -4.658, 17.653], [-6.843, -0.918, 17.625], [-7.843, -3.721, 18.521], [-3.803, 0.026, 18.567], [-3.836, -7.514, 18.548], [-8.841, -8.457, 19.496], [-4.844, -4.684, 19.471], [-0.851, -0.858, 19.476], [-6.871, -6.547, 19.49], [-2.861, -2.783, 19.47], [-10.887, -10.355, 19.507], [-9.853, -5.592, 20.404], [-5.855, -1.811, 20.404], [-5.842, -9.387, 20.415], [-4.833, -6.628, 21.271], [-8.858, -2.801, 21.246], [-8.874, -10.366, 21.317], [-10.871, -8.465, 21.322], [-6.849, -4.588, 21.256], [-2.888, -0.909, 21.299], [-3.869, -3.738, 22.191], [-7.862, 0.056, 22.228], [-7.956, -7.559, 22.154]]}, "structure_relaxed_in_r2scan": {"lattice_angstrom": [[-8.015, 0.0, 0.0], [-4.007, -11.334, 0.0], [1.908, 5.487, 39.078]], "species": ["Ir", "Ir", "Ir", "Ir", "Ir", "Ir", "Y", "Y", "Y", "Ir", "Ir", "Ir", "Ir", "Ir", "Ir", "Y", "Y", "Se", "Y", "Se", "Se", "Zn", "Se", "Y", "Se", "Se", "Zn", "Se", "Zn", "Zn", "Zn", "Se", "Zn", "Zn", "Zn", "Zn", "Se", "Se", "Se", "Se", "Se", "Se", "Se", "Se", "Zn", "Zn", "Zn", "Zn", "Se", "Se", "Se", "Se", "Zn", "Zn", "Zn", "Zn", "Se", "Se", "Se", "Se", "Zn", "Zn", "Zn", "Zn", "Se", "Se", "Se", "Se", "Zn", "Zn", "Zn", "Zn", "Se", "Se", "Se", "Se", "Zn", "Zn", "Zn", "Zn", "Se", "Se", "Se", "Se", "Zn", "Zn", "Zn", "Zn", "Se", "Se", "Se", "Se", "Zn", "Zn", "Zn", "Zn", "Se", "Se", "Se", "Se", "Zn", "Zn", "Zn", "Zn", "Zn", "Se", "Zn", "Zn", "Zn", "Se", "Se", "Se", "Se", "Zn", "Se", "Se", "Se", "Y", "Y", "Y", "Ir", "Ir", "Zn", "Ir", "Ir", "Ir", "Y", "Y", "Y", "Ir", "Ir", "Ir", "Ir", "Ir", "Ir", "Y", "Y", "Y", "Ir", "Ir", "Ir", "Ir", "Ir", "Ir", "Y", "Y", "Y", "Ir", "Ir", "Ir", "Ir", "Ir", "Ir", "Y", "Y", "Y", "Ir", "Ir", "Ir", "Ir", "Ir", "Ir", "Y", "Y", "Y"], "cartesian_positions_angstrom": [[-0.688, -0.613, -15.995], [-4.744, -4.457, -15.972], [-8.822, -8.122, -15.973], [-2.668, -2.618, -15.874], [-10.572, -10.125, -15.9], [-6.695, -6.256, -15.838], [-3.733, 0.127, -15.266], [-3.764, -7.361, -15.127], [-7.982, -3.357, -14.969], [-6.723, -8.387, -14.351], [-4.596, -9.952, -14.27], [-4.819, -2.526, -14.25], [-2.708, -4.623, -14.173], [-6.682, -0.724, -14.199], [-8.658, -6.242, -14.094], [-9.469, -9.053, -13.105], [-5.66, -5.107, -13.137], [-6.917, -10.538, -12.786], [-2.612, -2.298, -12.501], [-3.301, -6.51, -12.318], [-7.939, -1.567, -12.099], [-5.386, -1.47, -12.009], [-7.577, -6.961, -11.897], [-5.096, -8.69, -11.773], [-10.227, -9.79, -10.27], [-5.888, -4.136, -10.189], [-4.199, -0.303, -10.21], [-1.934, -4.014, -10.093], [-8.031, -0.112, -9.999], [-7.96, -5.458, -9.958], [-3.859, -5.448, -9.894], [-6.127, -10.181, -9.653], [-10.029, -8.546, -8.109], [-5.948, -2.871, -8.032], [-1.998, -2.785, -7.987], [-6.045, -8.46, -7.962], [-4.006, -7.069, -8.074], [-8.05, -7.045, -8.051], [-7.945, -1.467, -7.983], [-4.024, -1.422, -7.966], [-10.018, -9.918, -6.011], [-6.011, -9.918, -6.011], [-6.011, -4.25, -6.011], [-2.004, -4.25, -6.011], [-8.014, -5.667, -6.011], [-4.007, -5.667, -6.011], [-4.007, 0.0, -6.011], [0.0, 0.0, -6.011], [-8.014, -7.084, -4.007], [-4.007, -7.084, -4.007], [-4.007, -1.417, -4.007], [-8.014, -1.417, -4.007], [-6.011, -2.834, -4.007], [-2.004, -2.834, -4.007], [-6.011, -8.501, -4.007], [-10.018, -8.501, -4.007], [-6.011, -4.25, -2.004], [-2.004, -4.25, -2.004], [-6.011, -9.918, -2.004], [-10.018, -9.918, -2.004], [-4.007, 0.0, -2.004], [0.0, 0.0, -2.004], [-4.007, -5.667, -2.004], [-8.014, -5.667, -2.004], [-4.007, -1.417, 0.0], [-8.014, -1.417, 0.0], [-4.007, -7.084, 0.0], [-8.014, -7.084, 0.0], [-6.011, -8.501, 0.0], [-10.018, -8.501, 0.0], [-2.004, -2.834, 0.0], [-6.011, -2.834, 0.0], [-6.011, -9.918, 2.004], [-10.018, -9.918, 2.004], [-2.004, -4.25, 2.004], [-6.011, -4.25, 2.004], [-4.007, -5.667, 2.004], [-8.014, -5.667, 2.004], [0.0, 0.0, 2.004], [-4.007, 0.0, 2.004], [-4.007, -7.084, 4.007], [-8.014, -7.084, 4.007], [-8.014, -1.417, 4.007], [-4.007, -1.417, 4.007], [-2.004, -2.834, 4.007], [-6.011, -2.834, 4.007], [-10.018, -8.501, 4.007], [-6.011, -8.501, 4.007], [-2.004, -4.25, 6.011], [-6.011, -4.25, 6.011], [-10.018, -9.918, 6.011], [-6.011, -9.918, 6.011], [0.0, 0.0, 6.011], [-4.007, 0.0, 6.011], [-8.014, -5.667, 6.011], [-4.007, -5.667, 6.011], [-4.038, -7.082, 7.97], [-3.96, -1.454, 8.036], [-8.04, -1.45, 8.023], [-8.039, -7.07, 8.023], [-10.051, -8.454, 7.968], [-6.052, -8.485, 8.006], [-5.987, -2.809, 7.985], [-1.988, -2.922, 8.087], [-0.202, 0.115, 9.88], [-10.085, -10.01, 9.833], [-3.924, -5.67, 9.96], [-4.035, -0.047, 10.039], [-7.913, -5.638, 9.984], [-5.922, -4.215, 9.963], [-6.168, -9.814, 10.052], [-1.914, -4.243, 10.23], [-3.814, -7.23, 11.817], [-9.965, -9.133, 12.049], [-4.533, -0.93, 12.34], [-7.409, -6.74, 12.262], [-0.622, -0.742, 12.27], [-6.666, -2.822, 12.33], [-5.817, -9.394, 12.984], [-9.794, -5.451, 13.022], [-8.734, -10.317, 13.954], [-2.721, -0.976, 14.006], [-4.791, -6.375, 14.002], [-6.889, -4.872, 14.051], [-8.895, -2.784, 14.078], [-10.686, -8.67, 14.355], [-7.572, -0.063, 14.85], [-3.982, -3.505, 14.955], [-7.915, -7.559, 15.011], [-6.777, -2.855, 15.752], [-6.728, -10.315, 15.733], [-4.86, -8.377, 15.752], [-2.838, -6.51, 15.767], [-8.938, -4.601, 15.834], [-4.718, -0.85, 15.849], [-5.855, -5.621, 16.759], [-1.766, -1.778, 16.733], [-9.785, -9.481, 16.82], [-8.893, -6.551, 17.63], [-4.879, -2.776, 17.658], [-4.814, -10.299, 17.57], [-6.898, -8.485, 17.638], [-2.808, -4.636, 17.652], [-6.835, -0.902, 17.628], [-7.85, -3.704, 18.549], [-3.808, 0.029, 18.549], [-3.839, -7.497, 18.533], [-8.84, -8.441, 19.496], [-4.851, -4.658, 19.456], [-0.854, -0.839, 19.445], [-6.891, -6.521, 19.453], [-2.845, -2.755, 19.429], [-10.883, -10.323, 19.483], [-9.848, -5.594, 20.4], [-5.851, -1.797, 20.39], [-5.848, -9.372, 20.364], [-4.854, -6.618, 21.238], [-8.884, -2.782, 21.255], [-8.855, -10.335, 21.299], [-10.869, -8.436, 21.305], [-6.825, -4.596, 21.254], [-2.885, -0.885, 21.29], [-3.845, -3.699, 22.161], [-7.871, 0.092, 22.178], [-7.908, -7.534, 22.142]]}}], "notes_on_the_results": {"notes": ["in cells 1, 2 and 3 the two interfaces together are rich in the semiconductor's anions, as the search could choose among a face's endings and add atoms; a real contact with fewer to draw on could have another barrier", "in 2 of its 3 cells the two crystals have mixed, so the interface isn't abrupt: the barrier there is that of the mixed layer found, and not of the contact's own crystal and face, and the interface energy includes the heat of that reaction, as far as this thin cell and short search let it go", "the search could add or remove atoms at the chemical potentials given, as if from a reservoir, and the interface energy includes what that gained; had the two crystals been their only source, with pure elements left over, the same cells would give 1.12 J/m², or less if those elements reacted in turn", "the calculated gap is 0.2 to 0.4 eV narrower than the measured one"]}, "run_times": ["structure search with the learned potential PET-MAD, 3 runs (88 to 165 atoms): 419 to 1,028 s each on 16 vCPUs (AMD EPYC).", "r²SCAN relaxation in our DFT code, 3 runs (88 to 165 atoms): 149 to 958 s each on 16 vCPUs (AMD EPYC, Intel Xeon).", "r²SCAN single point in our DFT code (162 atoms): 958 s on 60 vCPUs (Intel Xeon).", "r²SCAN single point in our DFT code (88 atoms): 210 s on 16 vCPUs (Intel Xeon).", "r²SCAN single point in our DFT code (165 atoms): 333 s on 60 vCPUs (Intel Xeon)."]}